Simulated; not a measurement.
{"formula": "La3YO6", "space_group": "Ia-3", "property": "vacancy", "of": {"defect": "O vacancy", "charge": 0}, "method": {"name": "r²SCAN supercell, relaxed in a fixed cell", "program": "dft", "known_error": "In 25 pure metals the vacancy's energy was 0.3 eV from the measured one on average and up to 1.1 eV off, and O's in twelve oxides 0.8 eV and up to 1.9; no alloy or metallic compound was checked, and of magnetic compounds only two oxides, whose O vacancies were 0.3 and 0.9 eV too high."}, "notes": ["It is in a supercell of 80 atoms that repeats every 11.2 Å.", "In the compound the chemical potential of O is at most its element's, and wherever it is lower, the vacancy costs less by as much.", "Only the neutral defect was calculated, though in a crystal with a gap a charged one may cost less.", "The remaining notes are on the crystal's structure and ground state.", "The gap in r²SCAN is typically 20 to 30% too narrow, by our tests."], "values": {"formation_energy_with_its_atom_put_in_its_element_eV": 6.54, "the_same_with_no_atom_moved_eV": 6.85, "element_as": "O₂ molecules", "change_of_net_moment_muB": 0.0}, "structure": {"cell": {"a": 11.192}, "sites": [["La", "24d", 0.2815, 0, 0.25], ["Y", "8a", 0, 0, 0], ["O", "48e", 0.0954, 0.1343, 0.6266]], "relaxed_in": "r²SCAN", "starting_structure": "an ordered model of a disordered alloy, made by putting other elements into a structure from the Materials Project or the Crystallography Open Database and relaxing it with the learned potential PET-OMat"}, "ground_state": {"method": "r²SCAN", "program": "dft", "energy_above_hull_meV_per_atom": 23, "magnetic_order": "none"}, "notes_on_the_results": {"notes": ["Relaxing moves the nearest atoms: 1 Y by 0.14 Å outwards; 3 La by 0.08 Å outwards on average.", "The crystal's gap in r²SCAN is 3.48 eV, and the vacancy leaves 2.0 electrons in it, about 2.8 eV above the valence band.", "A learned potential (PET-OMat) gave DFT its first guess, and found no other low minimum by pushing the atoms around this vacancy.", "The remaining notes are on the crystal's structure and ground state.", "Another structure of this formula, one built by analogy in space group R-3, lies 20 meV per atom below the crystal."]}, "run_times": {"this_property": ["The learned potential PET-OMat, relaxations of a supercell with a vacancy (79 atoms, 1 defect position): 49 s on 16 vCPUs (AMD EPYC).", "r²SCAN relaxation in a fixed cell, 3 runs (4 k-points): from 35 s (79 atoms, 6 steps) to 1.7 min (79 atoms, spin-polarised, 5 steps) on 16 vCPUs (AMD EPYC), summing to 2.9 min.", "r²SCAN single point, 5 runs: from 12 s (40 atoms, 54 k-points) to 6.4 min (79 atoms, 3×3×3 k-mesh, spin-polarised) on 16 vCPUs (AMD EPYC), summing to 9.7 min.", "r²SCAN single point (40 atoms, 2×2×2 k-mesh): 16 s on 4 vCPUs (AMD EPYC).", "Together these used 3.6 vCPU-hours.", "Its runs, timed or not, include those on the perfect crystal, but not any shared ones behind its element's energy."]}}